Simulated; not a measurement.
{"formula": "Zr4CuAl", "space_group": "P4/mcc", "property": "Bader charges", "method": {"name": "r²SCAN, with Bader's analysis of an all-electron density by linearised augmented plane waves (LAPW), on the structure that was relaxed by PAW", "program": "The DFT code, after a first analysis in the DFT code", "known_error": "LAPW is used since a first analysis by PAW showed a very flat density between the atoms. There a small change of the density can create, remove or multiply the electrons outside the atoms, and the DFT code warns that even a small error or strain can change an atom's charge by over 1 e. We give no figure for LAPW's own error, and these values are for one functional, one volume and one k-mesh, and for its default basis. A larger basis can still change or remove a faint maximum."}, "notes": ["A Bader charge is not an oxidation state: in a salt it's usually smaller, and in an alloy it also counts how the atoms share the space.", "Our own script averages the atoms' charges, and gives any maximum of the density on a bond between two like atoms of a non-metal or metalloid to those atoms.", "Electrons between the atoms, as in an electride, count as an atom's unless the density has a maximum there."], "caution": "The crystal's structure or ground state is in some doubt; see the notes after the results.", "values": {"mean_charges_e": {"Zr": 0.65, "Cu": -1.38, "Al": -1.24}, "mean_basin_volumes_Å3": {"Zr": 19.8, "Cu": 19.6, "Al": 21.5}}, "structure": {"cell": {"a": 6.813, "c": 5.18}, "sites": [["Zr", "8m", 0.1498, 0.3413, 0], ["Cu", "2a", 0, 0, 0.25], ["Al", "2c", 0.5, 0.5, 0.25]], "relaxed_in": "r²SCAN", "starting_structure": "a calculated one from the Alexandria database"}, "ground_state": {"method": "r²SCAN", "program": "dft", "energy_above_hull_meV_per_atom": 51, "magnetic_order": "ferromagnetic", "kind_of_order_is_decided_in_this_method": false}, "notes_on_the_results": {"notes": ["LAPW finds no maxima of the density that belong to no atom, but a small change of the density could create some.", "A run by PAW on the same build, with a cutoff of 700 eV, has no electrons outside the atoms, and the same charges within 0.01 e.", "The LAPW run was spin-polarised, and its cell of 12 atoms ended with an absolute magnetisation of 1.19 μB, for the first analysis's 1.13. Its warning lost_moment compares with the moments that it began with.", "The remaining notes are on the crystal's structure and ground state.", "Another structure of this formula, one from Alexandria in space group I422, lies 23 meV per atom below the crystal.", "The magnetic order is undecided, since the lowest states are too close to rank with confidence. DFT often gives a metal weak moments that the real one lacks, so this one's may not be real."]}, "run_times": {"this_property": ["r²SCAN single point with Bader charges (12 atoms, 350 k-points, spin-polarised): 75 s on 16 vCPUs (Intel Xeon).", "r²SCAN all-electron LAPW single point with Bader charges (12 atoms, 350 k-points, spin-polarised): 16 min on 4 vCPUs (Intel Xeon).", "r²SCAN single point with Bader charges (12 atoms, 350 k-points, spin-polarised, 700 eV cutoff): 77 s on 4 vCPUs (Intel Xeon).", "Together these used 89 vCPU-minutes."]}}